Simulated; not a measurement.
{"formula": "Ru9Al3B8", "space_group": "P-62m", "property": "relaxed structure and formation energy", "method": {"name": "r²SCAN", "program": "dft", "known_error": "On alloys and other crystals with few anions or none in our tests, it missed measured formation enthalpies by 0.05 eV per atom and volumes by 1.5% on average. Its competing phases and elements may have used any of our builds. Put on one zero, their energies agreed within 0.13 meV per atom in nine of ten, but about one magnetic run in fifty ended in another state."}, "notes": ["A learned potential took the relaxation's first steps, and DFT finished it. No distortion of lower symmetry was looked for, except any that an order of spins or orbitals brings, so the crystal may be unstable against one.", "The hull is built from a list of measured and predicted phases of these elements, in the same method. Most of those were relaxed by a learned potential and then loosely by DFT, which in a few left the potential's cell as it was.", "In our tests the cohesive energies of 22 transition metals missed by 0.4 eV per atom on average, and a compound carries its elements' errors in proportion.", "The states at the Fermi level are averaged over about 0.1 eV.", "A label such as Ru1 counts that element's sites, in the structure's order.", "The formation energy is relative to hcp Ru, fcc Al and α-rhombohedral B.", "Our list of phases has no other structure of this formula, so none was compared."], "structure": {"cell": {"a": 9.117, "c": 2.919}, "sites": [["Ru", "3f", 0.1846, 0, 0], ["Ru", "6k", 0.1896, 0.7236, 0.5], ["Al", "3f", 0.4528, 0, 0], ["B", "2c", "1/3", "2/3", 0], ["B", "3f", 0.7174, 0, 0], ["B", "3g", 0.8278, 0, 0.5]], "relaxed_in": "r²SCAN", "before_relaxation": {"source": "a calculated one from the Open Quantum Materials Database", "space_group": "P-62m", "cell": {"a": 9.178, "c": 2.937}, "sites": [["Ru", "3f", 0.1846, 0, 0], ["Ru", "6k", 0.1897, 0.7235, 0.5], ["Al", "3f", 0.4524, 0, 0], ["B", "2c", "1/3", "2/3", 0], ["B", "3f", 0.7177, 0, 0], ["B", "3g", 0.8268, 0, 0.5]]}}, "values": {"formation_energy_eV_per_atom": -0.455, "energy_above_hull_meV_per_atom": 30, "cohesive_energy_eV_per_atom": 6.3, "band_gap_eV": 0.0, "states_at_fermi_level_per_eV_per_atom": 0.3, "unenhanced_sommerfeld_coefficient_mJ_per_K2_per_mol_of_atoms": 0.71, "density_g_per_cm3": 8.51, "volume_Å3_per_atom": 10.5, "magnetic_order": "none", "dimensions_of_bonding": 3, "is_polar": false, "nearest_neighbours_Å": {"B–B": 1.77, "Ru–B": 2.19, "Al–B": 2.41}, "neighbours": {"Ru1": "6 B (4 at 2.19 and 2 at 2.27 Å), 1 Al at 2.45 Å and 8 Ru (4 at 2.92 and 4 at 2.93 Å)", "Ru2": "5 B (2 at 2.19, 2 at 2.24 and 1 at 2.35 Å), 4 Al (2 at 2.64 and 2 at 2.86 Å) and 7 Ru at 2.83 to 2.99 Å", "Al": "3 B (1 at 2.41 and 2 at 2.67 Å), 9 Ru (1 at 2.45, 4 at 2.64 and 4 at 2.86 Å) and 2 Al at 2.92 Å", "B1": "6 Ru at 2.19 Å and 3 Al at 2.67 Å", "B2": "2 B at 1.77 Å (111° apart), 6 Ru (4 at 2.24 and 2 at 2.27 Å) and 1 Al at 2.41 Å", "B3": "2 B at 1.77 Å (111° apart) and 6 Ru (4 at 2.19 and 2 at 2.35 Å)"}, "lowest_mixture_of_other_formulas": [{"formula": "Ru4Al3B2", "space_group": "P4/mmm", "share_of_atoms": 0.45, "formation_energy_eV_per_atom": -0.642, "structure_is_from": "the Materials Project"}, {"formula": "RuB", "space_group": "P-6m2", "share_of_atoms": 0.3, "formation_energy_eV_per_atom": -0.356, "structure_is_by_analogy": true}, {"formula": "Ru2B3", "space_group": "P6_3/mmc", "share_of_atoms": 0.25, "formation_energy_eV_per_atom": -0.357, "structure_is_from": "the Materials Project"}], "energy_above_that_mixture_meV_per_atom": 30}, "notes_on_the_results": {"notes": ["The relaxed crystal is itself among the listed phases, one from OQMD.", "No lower state came from starting with parallel or opposed spins."]}, "run_times": {"relaxation_and_ground_state": ["The learned potential PET-MAD, first guess at the structure, which DFT may not use (20 atoms): 14 s on 4 vCPUs (AMD EPYC).", "r²SCAN single point, 5 runs (20 atoms): from 19 s (192 k-points, light settings) to 54 s (192 k-points, spin-polarised, light settings) on 4 vCPUs (AMD EPYC), summing to 3.2 min.", "r²SCAN single point, 6 runs: from 16 s (20 atoms, 612 k-points) to 62 s (40 atoms, 96 k-points, spin-polarised, light settings) on 16 vCPUs (AMD EPYC), summing to 3.5 min.", "r²SCAN relaxation, 2 runs (20 atoms, 5 steps): 15 s (208 k-points) and 20 s (612 k-points) on 16 vCPUs (AMD EPYC).", "r²SCAN single point with band energies (20 atoms, 350 k-points, bands at 128 k-points): 17 s on 16 vCPUs (AMD EPYC).", "Together these used 83 vCPU-minutes."]}}